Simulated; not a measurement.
{"formula": "La2SeS2", "space_group": "Immm", "property": "infrared spectrum", "method": {"name": "r²SCAN+rVV10, from the harmonic vibrations at Γ and the Born charges, with the response to a field in r²SCAN", "program": "dft", "known_error": "In our tests of r²SCAN on 200 measured infrared and Raman lines of 41 crystals, half of the frequencies were within 1.6% and nine in ten within 7%, soft ones worst, but no intensity was compared with a measurement."}, "notes": ["By symmetry, the optical modes are 2Ag + 2B2g + 2B3g, seen in Raman spectra alone; and 2B1u + 2B2u + 2B3u, seen in infrared spectra alone.", "Only a few kinds of bond are examined in naming a mode's motion, so it may also stretch others.", "The lines are at their harmonic, transverse frequencies. Stability away from Γ wasn't calculated. Intensities are areas, averaged over directions and for a mole of the formula as it's written. A relative one has the largest as 100, and is null where symmetry forbids the line. Brackets give the direction of the field that is absorbed. Only the main shares of the kinetic energy are given.", "The remaining notes are on the crystal's structure and ground state.", "The gap in r²SCAN+rVV10 is typically 20 to 30% too narrow, by our tests."], "caution": "The crystal's structure or ground state is in some doubt; see the notes after the results.", "values": {"infrared_active_lines": 6, "strongest_line_cm-1": 225, "its_intensity_km_per_mol": 963, "total_intensity_km_per_mol": 2360, "highest_polar_longitudinal_frequency_cm-1": 331, "lines": [{"frequency_cm-1": 53, "symmetry": "B2u (∥ b)", "relative_intensity": 1, "raman_active": false, "kinetic_energy": "Se 81%, La 16%"}, {"frequency_cm-1": 88, "symmetry": "B2g", "relative_intensity": null, "raman_active": true, "kinetic_energy": "La 95%"}, {"frequency_cm-1": 91, "symmetry": "B3g", "relative_intensity": null, "raman_active": true, "kinetic_energy": "La 96%"}, {"frequency_cm-1": 133, "symmetry": "B3u (∥ a)", "relative_intensity": 29, "raman_active": false, "kinetic_energy": "Se 80%, La 19%", "motion": "stretches La–Se"}, {"frequency_cm-1": 149, "symmetry": "Ag", "relative_intensity": null, "raman_active": true, "kinetic_energy": "La 80%, S 20%"}, {"frequency_cm-1": 153, "symmetry": "B1u (∥ c)", "relative_intensity": 38, "raman_active": false, "kinetic_energy": "Se 73%, La 26%", "motion": "stretches La–Se"}, {"frequency_cm-1": 184, "symmetry": "B3u (∥ a)", "relative_intensity": 56, "raman_active": false, "kinetic_energy": "S 84%, La 15%", "motion": "stretches La–S"}, {"frequency_cm-1": 200, "symmetry": "Ag", "relative_intensity": null, "raman_active": true, "kinetic_energy": "S 80%, La 20%", "motion": "stretches La–S"}, {"frequency_cm-1": 212, "symmetry": "B2g", "relative_intensity": null, "raman_active": true, "kinetic_energy": "S 95%", "motion": "stretches La–S"}, {"frequency_cm-1": 225, "symmetry": "B2u (∥ b)", "relative_intensity": 100, "raman_active": false, "kinetic_energy": "S 82%, La 18%", "motion": "stretches La–S"}, {"frequency_cm-1": 229, "symmetry": "B1u (∥ c)", "relative_intensity": 21, "raman_active": false, "kinetic_energy": "S 83%", "motion": "stretches La–S"}, {"frequency_cm-1": 268, "symmetry": "B3g", "relative_intensity": null, "raman_active": true, "kinetic_energy": "S 96%", "motion": "stretches La–S"}]}, "structure": {"cell": {"a": 4.32, "b": 5.553, "c": 13.744}, "sites": [["La", "4i", 0, 0, 0.1563], ["Se", "2b", 0, 0.5, 0.5], ["S", "4j", 0.5, 0, 0.2936]], "relaxed_in": "r²SCAN+rVV10", "starting_structure": "a calculated one from the Alexandria database"}, "ground_state": {"method": "r²SCAN+rVV10", "program": "dft", "energy_above_hull_meV_per_atom": 111, "magnetic_order": "none"}, "notes_on_the_results": {"notes": ["The Born charges, as means over directions and each element's atoms, are 3.98 for La, −2.63 for Se and −2.66 for S. A line's dipole needn't follow from the mean Born charges, since their principal values run from −3.65 to −0.81 for Se and from −3.51 to −1.94 for S.", "The remaining notes are on the crystal's structure and ground state.", "The crystal lies 111 meV per atom above another structure of this formula, one from our own calculations in space group Pnma."]}, "run_times": {"this_property": ["r²SCAN+rVV10 finite-difference Γ-point phonons with their ground state (5 atoms, 96 k-points): 22 s on 16 vCPUs (Intel Xeon).", "r²SCAN DFPT permittivity and Born charges with their ground state (5 atoms, 96 k-points, further k-points of its own for the field's response): 68 s on 4 vCPUs (Intel Xeon).", "Together these used 10 vCPU-minutes."]}}